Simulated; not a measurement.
{"property": "adsorption energy", "adsorbate": "SiH3", "adsorbate_name": "silyl radical", "adsorbate_formula": "H3Si", "surface": "amorphous SiO₂ with 4.1 OH per nm²", "series": ["Adsorption of SiHx on amorphous SiO₂ with 4.1 OH per nm², changing the number of H", "Adsorption of SiH3 on hydroxylated amorphous oxides, changing the oxide", "Adsorption of SiH3 on hydroxylated SiO₂, changing its form and face", "Adsorption of SiH3 on the metals, nitrides and oxides that meet in selective deposition, changing the surface"], "definition": "The energy of the slab with one adsorbate, less those of the relaxed clean slab and the free adsorbate, so that a negative one means binding. It has no zero-point, thermal or spin–orbit term.", "method": "Plane-wave PAW DFT, with a dipole correction and Gaussian smearing of 0.01 eV, extrapolated to none. r²SCAN+rVV10 relaxed the slabs at a cutoff of 570 eV with the Γ point. rev-vdW-DF2, RPBE-D3, HSE06-D3 and ωB97M-V are self-consistent single points on those structures, at 510 eV (570 for ωB97M-V). D3 is the dftd3 library's, with zero damping for RPBE and Becke–Johnson damping for HSE06. The free adsorbate is in a box, at Γ. The DFT code's cutoffs are the middle of a smooth edge, and its single points have its search for lower electronic states. Its runs with the adsorbate are spin-polarised, with the total moment held.", "slab": "The slab was cut from a glass that the learned potential PET-MAD-S 1.6 quenched from the melt, and that r²SCAN+rVV10 relaxed to zero stress. Its lower part is held, and the cut bonds there are capped with H or OH. That potential chose which silanols to condense, and annealed the top, and r²SCAN+rVV10 then chose among several forms. Its cell has 60 O, 29 Si and 12 H, and one adsorbate on one side, which is 0.69 per nm².", "search": "The learned potential PET-MAD with D3 proposed poses from 80 starts and 48 further moves. DFT took a few steps in 11 trials, and went on to relax 4. The search was for the whole molecule, and didn't look for its reactions, whose products may lie much lower. Starts were put in contact, so a barrier may lie between the gas and a structure here.", "known_errors": "Against 14 measured energies of small molecules on hydroxylated silica, r²SCAN+rVV10 failed our check. It missed them by 0.51 eV on average (95% of their mean), mostly binding too strongly, and changes between like cases by 0.30 eV (326%). The other methods' errors in the energies were 83% in rev-vdW-DF2, 78% in RPBE-D3, 101% in HSE06-D3 and 93% in ωB97M-V. All but one of those cases set a powder against the best site of a small patch of glass, which has deep hollows and strained Si. They leave out additions across a Si–O bond, by a rule made after the first results. On quartz, the one crystal, r²SCAN+rVV10's error was 5%. None of those adsorbates had Si. In 76 adsorptions of molecules on silicon and, less often, its oxide and nitride, mostly weak ones, the mean differences from our values corrected to CCSD(T) were 8% (0.05 eV) for r²SCAN+rVV10, 10% for rev-vdW-DF2, 12% for ωB97M-V, 15% for RPBE-D3 and 17% for HSE06-D3. In 70 random cases, two searches that were at least as thorough as this one differed by over 0.05 eV in five (by up to 1.2 eV, or about 50%), and in a sixth only one of them found a minimum with the molecule whole. So a lower structure is missed in a few per cent or more. In 25 cases, 1.3 to 2 times the area moved the energy by 0.02 eV on average (1%), and 0.19 at most. In 27 cases on nine crystalline faces, a slab half as thick again moved it by 0.01 eV on average (1%) and 0.08 at most, but on rutile TiO₂(110) the thickness moved it by up to 0.3 eV (12%). ", "notes": ["This is one patch of 1.5 nm² of one glass, whose sites differ from each other and from other patches'. It has strained small rings, and hollows about 5 Å deep.", "The energies here count from a higher, metastable form."], "adsorption_energy_eV": {"r²SCAN+rVV10": -0.34, "rev-vdW-DF2": -0.35, "RPBE-D3": -0.36, "HSE06-D3": -0.43, "ωB97M-V": -0.29}, "agreement": "The 5 functionals agree on the sign. They span 0.14 eV, or 41% of r²SCAN+rVV10's value.", "in_r²SCAN+rVV10": {"geometry": {"about": "A bond here is a distance within 0.4 Å of the sum of two covalent radii, or 0.3 Å with H.", "binding": "No atom of it is within bonding distance of the surface, and it has no ordinary hydrogen bond.", "pair_that_comes_nearest_to_a_bond_ang": {"adsorbate Si to surface H": 2.56}, "height_of_its_lowest_Si_over_the_outermost_O_ang": -0.25, "its_most_changed_bonds_free_and_adsorbed_ang": {"Si–H": [[1.482, 1.475], [1.482, 1.48], [1.482, 1.482]]}, "largest_move_in_the_slab_but_for_H_ang": {"O": 0.02}, "shortest_distance_to_its_periodic_images_ang": 10.11}, "parts_of_the_energy_eV": {"straining_the_slab": 0.01, "straining_the_adsorbate": 0.01, "joining_the_two_in_those_shapes": -0.36}, "rVV10's_term_within_the_whole_eV": -0.14, "bader_charges_e": {"net_on_the_adsorbate's_atoms": 0.08}, "dipole_of_the_free_adsorbate_debye": 0.02, "shift_of_the_vacuum_level_on_adsorption_eV": -0.01, "moments_muB": {"free_adsorbate": 1.0, "clean_slab": 0.0, "slab_with_the_adsorbate": 1.0, "of_which_on_the_adsorbate_by_hirshfeld": 0.82}, "vibrations": {"about": "Harmonic and unscaled. The slab is fixed. Modes against the surface are rough, and those under 100 cm⁻¹ aren't listed.", "free_per_cm": [2242, 2241, 2203, 932, 931, 718], "adsorbed_per_cm": [2283, 2251, 2215, 925, 921, 718, 187, 174, 154], "change_of_zero_point_energy_on_adsorption_eV": 0.04}, "other_relaxed_structures": [{"binding": "No atom of it is within bonding distance of the surface, and it has no ordinary hydrogen bond.", "energy_from_the_same_zero_eV": -0.3}], "structure": {"about": "In Å, from the slab's nearest atom, with z along the outward normal.", "cell_ang": [[12.048, 0.0, 0.0], [-0.184, 12.041, 0.0], [0.0, 0.0, 28.0]], "adsorbate": ["Si 2.06 -1.51 0.11", "H 1.91 -2.05 1.48", "H 3.16 -0.52 0.00", "H 2.13 -2.56 -0.92"], "nearest_atoms_of_the_slab": ["H 0.00 0.00 0.00", "O 2.17 -2.74 -3.63", "O -0.57 -3.69 -0.07", "O 3.17 -5.07 -2.56", "Si 2.23 -4.37 -3.69", "O 1.92 -0.09 -3.17", "H -0.73 -4.20 0.73", "Si 1.52 -1.34 -4.16", "O -0.72 0.65 -0.01", "O -1.09 -2.82 -2.42", "O 0.74 -4.91 -3.45", "O 2.19 2.52 -2.12"]}}, "orbital_levels_from_the_vacuum_eV": {"about": "A thin slab's edges differ from a thick crystal's, and may be those of either face. An empty level within 1.2 eV of the vacuum is left out.", "r²SCAN+rVV10": {"clean_slab_over_the_whole_zone": {"highest_filled": -8.15, "lowest_empty": -1.94}, "free_adsorbate": {"highest_filled": -5.62, "lowest_empty": -2.9}, "with_the_adsorbate_on_the_mesh": {"highest_filled": -6.25, "lowest_empty": -3.73, "shares_of_those_on_the_adsorbate": [0.75, 0.71]}}, "HSE06": {"clean_slab_over_the_whole_zone": {"highest_filled": -9.09, "lowest_empty": -1.75}, "free_adsorbate": {"highest_filled": -5.98, "lowest_empty": -2.91}, "with_the_adsorbate_on_the_mesh": {"highest_filled": -6.56, "lowest_empty": -3.63, "shares_of_those_on_the_adsorbate": [0.75, 0.71]}}}, "runs_below": "They are those on the slab with its adsorbate, and any that ran out of memory. The references' had like inputs, and are left out with their warnings. The first steps were stopped after six on purpose, which the DFT code can call a failure.", "run_times": ["search for poses with the learned potential PET-MAD-S 1.6.0 and D3 (105 atoms): 897 s on 16 vCPUs (Intel Xeon).", "r²SCAN+rVV10 first steps from several poses in the DFT code, 3 runs (105 atoms): 144 to 369 s each on 8 vCPUs (AMD EPYC).", "r²SCAN+rVV10 relaxation, 4 runs (105 atoms): 242 to 594 s each on 8 vCPUs (AMD EPYC, Intel Xeon).", "r²SCAN+rVV10 forces at displaced structures, for vibrations, in the DFT code (105 atoms): 2,207 s on 8 vCPUs (Intel Xeon).", "r²SCAN+rVV10 single point, 2 runs (105 atoms): 86 to 157 s each on 8 vCPUs (AMD EPYC).", "rev-vdW-DF2 and RPBE single points (105 atoms): 96 s on 8 vCPUs (AMD EPYC).", "HSE06 single point (105 atoms): 15 s on one H200.", "ωB97M-V single point (105 atoms): 30 s on one H200."]}